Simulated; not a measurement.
{"formula": "BaGdFe2O5", "space_group": "Pmma", "property": "band gap and magnetic moments under pressure", "method": {"name": "r²SCAN+U (U = 2.5 eV on Fe), from cells of slightly less and more volume with the shape and atoms relaxed, at 0 K", "program": "dft", "known_error": "In our tests of r²SCAN on nine mostly stiff crystals without moments, the gap's dE/d ln V was on average 1.0 eV from the measured one and its dE/dP 7 meV per GPa, though a soft crystal's error per GPa can be many times that, and those tests say nothing of a magnet's slopes."}, "notes": ["The remaining notes are on the crystal's structure and ground state.", "In our tests on oxides, the gap in r²SCAN with a U missed measured ones by 0.5 eV on average, and was about as often too wide as too narrow.", "r²SCAN+U can choose the wrong magnetic order, or give one to a crystal that really has none."], "caution": "The crystal's structure or ground state is in some doubt; see the notes after the results.", "structure": {"cell": {"a": 8.117, "b": 3.861, "c": 7.597}, "sites": [["Ba", "2a", 0, 0, 0], ["Gd", "2c", 0, 0, 0.5], ["Fe", "2f", 0.25, 0.5, 0.2529], ["Fe", "2f", 0.25, 0.5, 0.7326], ["O", "2e", 0.25, 0, 0.3114], ["O", "2e", 0.25, 0, 0.6811], ["O", "2f", 0.25, 0.5, 0.0046], ["O", "4j", 0.0131, 0.5, 0.3087]], "relaxed_in": "r²SCAN+U (U = 2.5 eV on Fe)", "starting_structure": "a measured one from the Crystallography Open Database"}, "values": {"gap_slope_with_pressure_meV_per_GPa": -20.7, "gap_slope_with_log_volume_eV": 2.8, "least_direct_gap_slope_with_log_volume_eV": 2.93, "log_moment_slope_with_log_volume": 0.1, "hydrostatic_bulk_modulus_GPa": 135}, "ground_state": {"method": "r²SCAN+U", "program": "dft", "energy_above_hull_meV_per_atom": 12, "band_gap_eV": 1.32, "magnetic_order": "antiferromagnetic"}, "notes_on_the_results": {"notes": ["With 2% less and more volume (steps of 0.02 in ln V), and the shape and atoms relaxed, in the same magnetic order, the pressure changes by +2.81 and −2.59 GPa, which is a bulk modulus of 135 GPa. Each 1% of volume changes a by 0.29%, b by 0.21% and c by 0.50%.", "The r²SCAN+U gap changes by −55 meV when squeezed and by +57 meV when stretched, so dE/d ln V is 2.80 eV and dE/dP is −20.7 meV per GPa.", "The least direct gap changes by −57 meV when squeezed and by +60 meV when stretched, so its dE/d ln V is 2.93 eV and its dE/dP is −21.7 meV per GPa.", "The integral of the spin density's size, which is 1.69 μB per atom, changes by −0.21% when squeezed and by +0.20% when stretched, so d ln m/d ln V is 0.10.", "The remaining notes are on the crystal's structure and ground state.", "The lowest calculated mixture of competing phases rests on the fitted energy of Fe, with which that metal's compounds are usually off by 0.1 eV for each of its atoms, and seldom by over 0.3. Alloys and other metal-rich compounds of Fe are left out in r²SCAN+U, and one of them might lower the mixture."]}, "run_times": {"this_property": ["r²SCAN+U relaxation in a fixed cell, 6 runs (36 atoms, 96 k-points, spin-polarised): from 1.9 min (1 step) to 7.5 min (7 steps) on 16 vCPUs (AMD EPYC), summing to 29 min.", "r²SCAN+U single point with band energies, 3 runs (36 atoms, 96 k-points, spin-polarised): from 88 s (bands at 32 k-points) to 2.2 min (bands at 41 k-points) on 16 vCPUs (AMD EPYC), summing to 5.5 min.", "Together these used 9.3 vCPU-hours."]}}